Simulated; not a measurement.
{"title": "Br₂ breaking its Br–Br bond, on bare monoclinic ZrO₂(001)", "sort": "an etchant's dissociation", "process": "chemical etching, by neutral molecules or atoms in a vacuum, with no ions, light or solvent", "equation": "the surface + Br₂(g) → Br (on 1 O) + Br (on 2 Zr), with the surface's O68–Zr85 and Zr82–O93 formed, and O69–Zr85 and Zr81–O93 parted", "notation": "A star marks an atom that is bound to the rest of the solid, a dot a dangling bond, and (g) one molecule or atom in the gas.", "surface": "bare monoclinic ZrO₂(001).", "molecules": ["Br₂, bromine"], "series": [{"series": "A molecule breaks one of its bonds on a bare surface (the surface: bare monoclinic ZrO₂(001))", "what_changes": "the etchant", "here": "Br₂"}, {"series": "A molecule breaks one of its bonds on a bare surface (the etchant: Br₂)", "what_changes": "the surface and its site", "here": "bare monoclinic ZrO₂(001)"}], "method": {"slab": "The slab was cut from the bulk crystal, with 4 trilayers, of which the lowest is held. Its back is bare and relaxed. For this record DFT relaxed all but the 24 held atoms of the slab's 96 (Zr₃₂O₆₄), in a periodic cell of 10.26 by 10.46 Å at 90° (1.07 nm²) that is 25 Å high.", "dft": "Plane-wave PAW DFT, with a cutoff of 540 eV (around which the plane waves fade out), the Γ point alone, Gaussian smearing of 0.01 eV and a dipole correction. Each gas is one molecule in a box, at the same cutoff. Structures were converged on r²SCAN+rVV10's own forces, to 0.03 eV/Å unless a doubt says otherwise, by our optimiser, in which a learned potential only chooses the next point. Each energy is then a single point with a search for lower electronic states, magnetic ones included. The values in HSE06-D3(BJ), rev-vdW-DF2, RPBE and ωB97M-V are such single points on r²SCAN+rVV10's structures, and not those methods' own minima or saddles. RPBE has no dispersion term, so can put a state that dispersion binds, as it does a large adsorbed molecule, far too high.", "search": "Paths were searched with the potential PET-MAD (PET-MAD-S 1.6, learned from r²SCAN without spin), with D3(BJ) added. From 8 choices of reacting atoms it relaxed 137 poses with the bonds half made, tried to climb from 21 of them to saddles, and drove the bonds from 10 other starts, and found 4 paths, repeats included. 3 of the lowest paths were then tried in DFT. The record gives one that runs downhill from the gas if there is one, and otherwise the lowest, preferring those without side reactions. Each saddle has a negative curvature in DFT, and was followed down on both sides. A lower path, or another reaction altogether, may exist. Any barrier between the gas and the path's start wasn't searched for in DFT. Beside those counts, a second search from 37 new starts, with another learned potential, offered DFT two further paths. The lowest product was sought from poses of the whole gas, and then by 654 relaxations in another learned potential, with the fragments set down at random sites or as in like cases' products. DFT relaxed 5 of the forms that those searches gave. The times that are listed leave out those searches' runs on the potentials.", "zero_point_terms": "They are harmonic, from the vibrations of 10 atoms at and around the reacting bonds, with all the others held.", "warnings": "The optimiser's points go through the program's interface for dynamics, which can warn of a trajectory's energy whenever the search jumps to an unrelated structure. A real change of electronic state at a given structure shows against its single point, and is then listed as a doubt."}, "known_errors": ["This sort of step hasn't been checked against measurements. Where 17 saddles from the same search were set against experiments, mostly for small molecules on silicon and metals, r²SCAN+rVV10's energy from the gas was off by 0.38 eV on average (70% of their mean size), and too low in 16.", "In a random 44 steps with a whole barrier, a harder search from another seed moved that by a mean 0.04 eV (3%), and lowered no highest saddle by over 0.05 eV, but in two it found only a barrier 0.3 or 0.5 eV (5 or 48%) higher. Of eight with a partial or stray path, it lowered one by 1.05 eV (75% of those barriers' mean). Of 11 with no barrier, it gave a saddle in one. ", "Energies are electronic ones, extrapolated to no smearing, with no zero-point, thermal or entropy terms and no spin–orbit coupling. They hold for this slab and coverage, and the slab's size wasn't varied for this case.", "The usual search tries only some starts, at nearby pairs of sites, so for a dissociation it can miss a much easier route, such as an attack from another side or by a farther atom."], "doubts": ["Some of these results are doubtful; see the notes after them."], "reacting_bonds": {"mechanism_searched": "One Br–Br bond parts. The halves were drawn towards open atoms of the surface, but are free to end anywhere, or to part further.", "site_and_mechanism": "with Br drawn to Zr and Br to O", "bonds_to_break": ["Br97–Br98"], "pairs_that_the_search_drew_together": ["Zr81–Br97", "O93–Br98"]}, "outcome": "One saddle was found on the path. The lowest product found is Br (on 1 O and 1 Zr) + Br (on 1 Zr).", "values": [{"quantity": "barrier, for a later part of the step", "definition": "The energy of the saddle less that of the path's start.", "eV": {"r²SCAN+rVV10": 0.46, "HSE06-D3(BJ)": 0.33, "rev-vdW-DF2": 0.5, "RPBE": 0.41, "ωB97M-V": 0.17}, "agreement": "The slab's 4 methods with dispersion span 0.33 eV, or 72% of r²SCAN+rVV10's value.", "zero_point_term_to_add_eV": {"r²SCAN+rVV10": 0.0}}, {"quantity": "saddle's energy from the gas, for a later part of the step", "definition": "The energy of the saddle less that of the reactants apart. It's negative where the saddle lies below the gas's level.", "eV": {"r²SCAN+rVV10": -1.41, "HSE06-D3(BJ)": -1.6, "rev-vdW-DF2": -1.03, "RPBE": 0.1, "ωB97M-V": -1.46}, "agreement": "The slab's 4 methods with dispersion agree on the sign, and span 0.57 eV, or 40% of r²SCAN+rVV10's value. RPBE, without dispersion, has the opposite sign to r²SCAN+rVV10.", "zero_point_term_to_add_eV": {"r²SCAN+rVV10": 0.03}}, {"quantity": "reverse barrier, for a part of the step", "definition": "The energy of the saddle less that of the path's end.", "eV": {"r²SCAN+rVV10": 0.21, "HSE06-D3(BJ)": 0.18, "rev-vdW-DF2": 0.23, "RPBE": 0.37, "ωB97M-V": 0.25}, "agreement": "The slab's 4 methods with dispersion span 0.07 eV, or 33% of r²SCAN+rVV10's value.", "zero_point_term_to_add_eV": {"r²SCAN+rVV10": 0.0}}, {"quantity": "reaction energy", "definition": "The energy of the path's end less that of the reactants apart. It's negative where the step releases energy. The product is the minimum in which this path ends, and may not be the lowest.", "eV": {"r²SCAN+rVV10": -1.61, "HSE06-D3(BJ)": -1.78, "rev-vdW-DF2": -1.26, "RPBE": -0.27, "ωB97M-V": -1.71}, "agreement": "The slab's 4 methods with dispersion agree on the sign, and span 0.52 eV, or 32% of r²SCAN+rVV10's value. RPBE, without dispersion, has the same sign as r²SCAN+rVV10.", "zero_point_term_to_add_eV": {"r²SCAN+rVV10": 0.03}}, {"quantity": "reaction energy to the lowest product found", "definition": "The energy of the same bond's splitting, to the lowest product of a separate search over sites and conformers, which a learned potential proposed and DFT relaxed. No path to that product was calculated. This case's series take this value. In it Br97 is bonded to Zr88; Br98 is bonded to O94 and Zr82. The lowest product also has Zr86–O89 formed, and Zr88–O89 parted, which its energy includes.", "eV": {"r²SCAN+rVV10": -1.92, "HSE06-D3(BJ)": -2.15, "rev-vdW-DF2": -1.53, "RPBE": -0.56, "ωB97M-V": -1.99}, "agreement": "The slab's 4 methods with dispersion agree on the sign, and span 0.62 eV, or 32% of r²SCAN+rVV10's value. RPBE, without dispersion, has the same sign as r²SCAN+rVV10."}], "notes": ["The first search's path had its top at -1.41 eV from the reactants apart in r²SCAN+rVV10, and a saddle at which none of the step's bonds was clearly changing. So the search was repeated from another seed. That gave a path whose saddles and end reach -1.41 eV, and whose end, which may be no minimum or may have reacted further, lies at -1.61 eV. It was less sound or not clearly better, so this record gives the first. The first's end lies at -1.61 eV."], "states": {"about": "All of these are r²SCAN+rVV10's, unless a key names another method. An atom's number is its place in the cell, and a bonded neighbour is any atom within about 1.3 times the sum of the covalent radii, which at a saddle can be a mere contact. Energies count from the surface before the step, with any arriving gas far away. An imaginary wavenumber is from DFT's curvature along a direction that the optimiser's model gave, so its size is a lower limit. A slab's gap and edges are those of the whole thin slab at its k-points, surface states and underside included, so they aren't the material's own. Where a molecule has no bound empty level, its LUMO is a state of its box. The dipole is the whole cell's, and is positive where its positive end is on top.", "in_order": [{"state": "the surface before the step", "is": "a minimum", "bonded_neighbours_Å": {"Zr81": "O89 1.99, O79 2.02, O93 2.07, O73 2.12, O65 2.22, O69 2.55", "O93": "Zr85 1.99, Zr81 2.07"}, "bader_charges_e": {"Zr81": 2.63, "O93": -1.27}, "gap_eV": {"r²SCAN+rVV10": 3.98, "HSE06-D3(BJ)": 5.06}, "band_edges_from_the_vacuum_eV": {"r²SCAN+rVV10": {"highest_filled": -7.34, "lowest_empty": -3.35}, "HSE06-D3(BJ)": {"highest_filled": -8.04, "lowest_empty": -2.98}}, "dipole_e_Å": 0.0}, {"state": "the arriving gas", "is": "a molecule of Br₂", "lengths_Å": {"Br97–Br98": 2.29}, "bonded_neighbours_Å": {"Br97": "Br98 2.29", "Br98": "Br97 2.29"}, "bader_charges_e": {"Br97": 0.0, "Br98": 0.0}, "homo_lumo_gap_eV": {"r²SCAN+rVV10": 2.65, "HSE06-D3(BJ)": 3.71}}, {"state": "the adsorbed complex", "is": "a minimum off the path, the lowest that was found with the gas whole, which may lie at another site", "energy_eV": -0.9, "lengths_Å": {"Br97–Br98": 2.38, "Br97–Zr85": 2.79, "Br97–O92": 2.36}, "other_bonds_since_the_reactants": "Zr85–Br97 formed"}, {"state": "the path's start", "is": "a minimum", "energy_eV": -1.87, "lengths_Å": {"Br97–Br98": 2.77, "Zr81–Br97": 2.88, "O93–Br98": 1.92}, "bonded_neighbours_Å": {"Zr81": "O89 1.96, O79 2.02, O73 2.09, O65 2.10, O69 2.47, Br97 2.88, Br98 3.00", "O93": "Br98 1.92, Zr85 2.11, Zr82 2.30", "Br97": "Br98 2.77, Zr81 2.88, Zr86 2.93", "Br98": "O93 1.92, Br97 2.77, Zr85 2.99, Zr81 3.00"}, "bader_charges_e": {"Zr81": 2.58, "O93": -1.02, "Br97": -0.5, "Br98": 0.17, "sum over the atoms from the gas": -0.33}, "gap_eV": {"r²SCAN+rVV10": 3.09, "HSE06-D3(BJ)": 4.1}, "dipole_e_Å": -0.13, "other_bonds_since_the_reactants": "O68–Zr85, Zr81–Br98, Zr82–O93, Zr85–Br98 and Zr86–Br97 formed, and O69–Zr85 and Zr81–O93 parted"}, {"state": "the saddle", "is": "a saddle", "energy_eV": -1.41, "lengths_Å": {"Br97–Br98": 3.36, "Zr81–Br97": 2.76, "O93–Br98": 1.81}, "imaginary_wavenumber_per_cm": 69, "bonded_neighbours_Å": {"Zr81": "O89 1.96, O79 2.03, O65 2.10, O73 2.12, O69 2.44, Br97 2.76", "O93": "Br98 1.81, Zr85 2.12, Zr82 2.28", "Br97": "Zr81 2.76, Zr86 2.79", "Br98": "O93 1.81"}, "bader_charges_e": {"Zr81": 2.59, "O93": -1.03, "Br97": -0.65, "Br98": 0.31, "sum over the atoms from the gas": -0.34}, "gap_eV": {"r²SCAN+rVV10": 2.97, "HSE06-D3(BJ)": 4.09}, "dipole_e_Å": -0.14, "other_bonds_since_the_reactants": "O68–Zr85, Zr82–O93 and Zr86–Br97 formed, and O69–Zr85 and Zr81–O93 parted"}, {"state": "the path's end", "is": "a minimum", "energy_eV": -1.61, "lengths_Å": {"Br97–Br98": 3.75, "Zr81–Br97": 2.62, "O93–Br98": 1.82}, "bonded_neighbours_Å": {"Zr81": "O89 1.97, O79 2.02, O73 2.12, O65 2.14, O69 2.34, Br97 2.62", "O93": "Br98 1.82, Zr85 2.11, Zr82 2.30", "Br97": "Zr81 2.62, Zr86 3.35", "Br98": "O93 1.82"}, "bader_charges_e": {"Zr81": 2.59, "O93": -1.04, "Br97": -0.66, "Br98": 0.33, "sum over the atoms from the gas": -0.33}, "gap_eV": {"r²SCAN+rVV10": 3.29, "HSE06-D3(BJ)": 4.41}, "dipole_e_Å": -0.16, "other_bonds_since_the_reactants": "O68–Zr85, Zr82–O93 and Zr86–Br97 formed, and O69–Zr85 and Zr81–O93 parted"}]}, "structures": {"about": "Positions in Å of the reacting groups and the atoms that hold them, with the vacuum along +z. The minima and saddles are r²SCAN+rVV10's. The slab is periodic in its plane, so two bonded atoms may be printed a cell apart.", "the path's start": "O65 0.76 3.75 13.05; O69 2.80 1.29 13.42; O73 3.17 3.92 13.93; O79 0.14 1.56 14.33; Zr81 1.56 2.91 14.81; Zr82 1.64 -2.14 15.04; Zr85 4.66 -0.38 14.86; Zr86 4.01 5.48 15.09; O89 0.30 4.10 15.71; O93 3.06 -0.74 16.19; Br97 2.88 3.81 17.21; Br98 2.88 1.08 16.77", "the saddle": "O65 0.76 3.75 13.05; O69 2.80 1.29 13.46; O73 3.18 3.93 13.86; O79 0.15 1.55 14.35; Zr81 1.58 2.92 14.80; Zr82 1.63 -2.20 14.99; Zr85 4.70 -0.38 14.84; Zr86 4.00 5.47 15.09; O89 0.31 4.11 15.71; O93 3.03 -0.77 16.09; Br97 3.06 3.67 17.00; Br98 2.65 0.36 17.45", "the path's end": "O65 0.73 3.76 13.03; O69 2.77 1.34 13.42; O73 3.17 3.95 13.85; O79 0.12 1.54 14.34; Zr81 1.60 2.86 14.76; Zr82 1.67 -2.20 15.02; Zr85 4.75 -0.40 14.88; Zr86 4.00 5.46 15.07; O89 0.45 4.14 15.72; O93 3.11 -0.81 16.15; Br97 3.13 2.77 16.88; Br98 3.18 -0.82 17.97"}, "notes_on_the_results": {"doubts": ["By the path's start O93 has already moved by over 1 Å, with O68–Zr85 and Zr82–O93 formed, and Zr81–O93 parted. No saddle was located for that, and one may lie higher.", "At the saddle none of the step's own bonds is clearly forming or breaking: each is either well beyond a bond's length or little changed by the unstable mode, in which Br98 moves most. So it's either a very loose saddle or that of another motion on the way, such as a group's turning. Values that rest on it are this path's, and a better path may lie lower."]}, "run_times": ["search for the step's paths with the learned potential PET-MAD and D3(BJ), 2 runs (98 atoms): 1,308 to 7,043 s each on 16 vCPUs (AMD EPYC, Intel Xeon).", "starts for a second search with the learned potential PET-MAD and D3(BJ), 2 runs (98 atoms): 322 to 393 s each on 8 vCPUs (AMD EPYC).", "searches for saddles and their ends with a learned potential, and not DFT, 2 runs (98 atoms): 64 to 94 s each on one shared H100.", "single points on a second search's paths with the learned potential PET-MAD and D3(BJ) (98 atoms): 158 s on 4 vCPUs (AMD EPYC).", "r²SCAN+rVV10 relaxation, with the learned potential PET-MAD choosing the steps, 12 runs (96 to 98 atoms): 41 to 194 s each on 16 vCPUs (AMD EPYC, AMD EPYC 9755, Intel Xeon, Intel Xeon 6975P-C, Intel Xeon Platinum 8488C).", "r²SCAN+rVV10 single point, with a search for lower electronic states, 18 runs (96 to 98 atoms): 54 to 161 s each on 16 vCPUs (AMD EPYC, AMD EPYC 9755, Intel Xeon, Intel Xeon 6975P-C).", "r²SCAN+rVV10 relaxation of a molecule in the DFT code, with the learned potential PET-MAD choosing the steps (2 atoms): 21 s on 8 vCPUs (AMD EPYC).", "r²SCAN+rVV10 single point of a molecule in the DFT code, with a search for lower electronic states (2 atoms): 22 s on 8 vCPUs (AMD EPYC).", "r²SCAN+rVV10 search for saddles and their ends in the DFT code, with the learned potential PET-MAD choosing the steps, 2 runs (98 atoms): 465 to 581 s each on 16 vCPUs (AMD EPYC, Intel Xeon).", "rev-vdW-DF2 single point, with a search for lower electronic states, 2 runs (96 to 98 atoms): 36 to 57 s each on 16 vCPUs (AMD EPYC 9755, Intel Xeon).", "RPBE single point, with a search for lower electronic states, 2 runs (96 to 98 atoms): 21 to 34 s each on 16 vCPUs (AMD EPYC, AMD EPYC 9755).", "HSE06-D3(BJ) single point, with a search for lower electronic states, 2 runs (96 to 98 atoms): 14 to 17 s each on one H100.", "ωB97M-V single point, with a search for lower electronic states, 2 runs (96 to 98 atoms): 35 s each on one H100.", "rev-vdW-DF2 single point of a molecule in the DFT code, with a search for lower electronic states (2 atoms): 17 s on 8 vCPUs (AMD EPYC).", "RPBE single point of a molecule in the DFT code, with a search for lower electronic states (2 atoms): 7 s on 8 vCPUs (AMD EPYC).", "HSE06-D3(BJ) single point of a molecule in the DFT code, with a search for lower electronic states (2 atoms): 16 s on 8 vCPUs (AMD EPYC).", "ωB97M-V single point of a molecule in the DFT code, with a search for lower electronic states (2 atoms): 29 s on 8 vCPUs (AMD EPYC).", "rev-vdW-DF2 single points on 3 structures in the DFT code, with a search for lower electronic states, 2 runs (98 atoms): 190 to 194 s each on 16 vCPUs (Intel Xeon).", "RPBE single points on 3 structures in the DFT code, with a search for lower electronic states, 2 runs (98 atoms): 81 to 95 s each on 16 vCPUs (AMD EPYC, Intel Xeon).", "HSE06-D3(BJ) single points on 3 structures in the DFT code, with a search for lower electronic states (98 atoms): 41 s on one H100.", "ωB97M-V single points on 3 structures in the DFT code, with a search for lower electronic states (98 atoms): 88 s on one H100.", "r²SCAN+rVV10 force constants by finite differences in the DFT code, 7 runs (96 to 98 atoms): 338 to 906 s each on 16 vCPUs (AMD EPYC, Intel Xeon).", "r²SCAN+rVV10 force constants by finite differences in the DFT code (2 atoms): 33 s on 8 vCPUs (AMD EPYC).", "HSE06-D3(BJ) single points on 3 structures in the DFT code, with a search for lower electronic states (98 atoms): 623 s on 16 vCPUs (AMD EPYC).", "ωB97M-V single points on 3 structures in the DFT code, with a search for lower electronic states (98 atoms): 2,185 s on 16 vCPUs (AMD EPYC)."]}